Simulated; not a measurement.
{"material": "ZrO2 with Ba on 3.12% of the cation sites and Nb on 6.25% of the cation sites, stress-free", "wanted": "its permittivity, stiffness and piezoelectric constants", "series": ["Fluorite oxides with 1 Ba on cation sites and 2 Nb on cation sites, in a cell of 32 formula units, stress-free: the host changes", "ZrO2 with 1 X on cation sites and 2 Nb on cation sites, in a cell of 32 formula units, stress-free: the element X changes", "ZrO2 with n Ba on cation sites and 2n Nb on cation sites, in a cell of 32 formula units, stress-free: the number n changes"], "method": "Plane-wave PAW DFT in our DFT code, at 0 K, in a neutral periodic cell of 32 formula units, Zr29Nb2BaO64, with a smooth cutoff centred at 570 eV (510 in HSE06). Structures were searched with the learned potential PET-MAD, and relaxed on the forces of r²SCAN+rVV10. The cations are in one fixed quasi-random arrangement. The search for the tetragonal phase leans against forms in which Hf and Zr lose their eighth bond, so such a form can lie lower. The cell's edges are relaxed and its angles held, but for the monoclinic one. Values in r²SCAN, PBEsol, LDA and HSE06 are each relaxed again in that functional, on its own lattice. Gaps are between the last filled and the first empty level on four k-points that include Γ, after a search for lower electronic states. Optical permittivities and Born charges are by perturbation theory, on k-points that our DFT code refines. The ions' harmonic response, the stiffness and the Berry phases are by finite differences on the k-point (¼, ¼, ¼), and in HSE06 on those four points.", "definitions": "Permittivities are relative and at fixed strain, stiffnesses are at fixed field, and piezoelectric constants are the proper ones. All are those of one domain, with no part from moving walls, hopping defects or a change of phase. Axes 1, 2 and 3 are x, y and z, which lie along or near each cell's a, b and c. In the polar phase a is the long axis, and c points along the polarisation as counted from the fluorite structure. The tetragonal phase has a cell like the fluorite's, and its fourfold axis is that of its largest shift, which is usually a. d33f is along c, with the plane across it clamped. A mean is a third of the trace. The effective polar frequency is that at which one vibration with all the Born charges' strength would give the ions' part of the permittivity. The shifts are means along axis 3, for a field or a strain along it, and linearity is tested only there. Coordinations are Hoppe's effective ones.", "known_errors": ["Mean errors of r²SCAN+rVV10 against measurements at room temperature, with marks that were set beforehand: monoclinic and polar fluorites' static permittivity, 17% on 4 values (mark 25%); bulk yttria-stabilised zirconia's static permittivity, 21% on 4 values (mark 20%) and 44% on 1 change with doping, which misses; doped tetragonal and cubic films' static permittivity, 41% on 6 values (mark 25%), which misses; yttria-stabilised zirconia's optical permittivity, 9% on 1 value (mark 10%).", "For HfO2 and its alloys alone, the sizes were off by these amounts: static permittivity −31 to +145% (8 values).", "For ZrO2 and its alloys alone, the sizes were off by these amounts: static permittivity −11 to +27% (6 values); optical permittivity +9% (1 value).", "Laboratories differ by up to about half on these permittivities. Stiffnesses, piezoelectric constants, strained films and uncompensated vacancies weren't checked against measurements.", "Against denser k-meshes, in one or two doped cells, the semilocal permittivities, stiffnesses and e33 moved by 0.2% at most, and the shears' e by under 2%, but the one k-point splits tetragonal HfO2's two equal principal values by up to 6%.", "In 16 polar cells VASP, along our DFT code's patterns of shifts, differed on average by 2.9% in the ions' part of ε33, 3.7% in e33 and 0.6% in C33.", "In 3 doped hafnias, the standard deviation between two or three quasi-random arrangements was 0 to 2% in the monoclinic phase's mean static permittivity, 1 to 5% in the polar one's, 18 to 39% in the tetragonal one's and 7 to 43% in e33.", "In 5 doped zirconias, the standard deviation between two or three quasi-random arrangements was 0 to 1% in the monoclinic phase's mean static permittivity, 1 to 10% in the polar one's, 2 to 7% in the tetragonal one's and 3 to 32% in e33."], "doubts": ["Some of these results are doubtful; see the notes after them."], "phases": {"polar orthorhombic (Pca2₁)": {"mean_static_permittivity": {"r²SCAN+rVV10": 27.3, "r²SCAN": 28.6, "PBEsol": 28.7, "LDA": 26.4, "HSE06": 27.7}, "static_permittivity_11_22_33": {"r²SCAN+rVV10": [23.3, 30.0, 28.6], "r²SCAN": [23.8, 31.8, 30.2], "PBEsol": [24.6, 32.1, 29.3], "LDA": [23.0, 29.3, 26.8], "HSE06": [22.8, 30.8, 29.5]}, "mean_optical_permittivity": {"r²SCAN+rVV10": 5.15, "r²SCAN": 5.11, "PBEsol": 5.62, "LDA": 5.61, "HSE06": 4.74}, "e33_C_per_m2": {"r²SCAN+rVV10": -1.83, "r²SCAN": -1.73, "PBEsol": -1.69, "LDA": -1.9, "HSE06": -1.69}, "e31_C_per_m2": {"r²SCAN+rVV10": -2.15, "r²SCAN": -2.64, "PBEsol": -2.0, "LDA": -1.52, "HSE06": -2.85}, "e32_C_per_m2": {"r²SCAN+rVV10": -2.05, "r²SCAN": -2.1, "PBEsol": -1.91, "LDA": -1.81, "HSE06": -2.04}, "e15_C_per_m2": {"r²SCAN+rVV10": -0.24, "r²SCAN": -0.3, "PBEsol": -0.24, "LDA": -0.17, "HSE06": -0.34}, "e24_C_per_m2": {"r²SCAN+rVV10": 0.86, "r²SCAN": 0.88, "PBEsol": 0.9, "LDA": 0.87, "HSE06": 0.78}, "d33_pm_per_V": {"r²SCAN+rVV10": -3.1, "r²SCAN": -2.3, "PBEsol": -2.9, "LDA": -4.0, "HSE06": -2.1}, "d31_pm_per_V": {"r²SCAN+rVV10": -4.3, "r²SCAN": -7.0, "PBEsol": -4.0, "LDA": -1.6, "HSE06": -8.4}, "d32_pm_per_V": {"r²SCAN+rVV10": -3.1, "r²SCAN": -2.9, "PBEsol": -3.0, "LDA": -2.9, "HSE06": -2.4}, "d15_pm_per_V": {"r²SCAN+rVV10": -2.9, "r²SCAN": -3.9, "PBEsol": -3.0, "LDA": -1.9, "HSE06": -4.4}, "d24_pm_per_V": {"r²SCAN+rVV10": 10.7, "r²SCAN": 11.3, "PBEsol": 12.0, "LDA": 10.7, "HSE06": 9.6}, "d33f_pm_per_V": {"r²SCAN+rVV10": -5.42, "r²SCAN": -5.05, "PBEsol": -5.14, "LDA": -5.66, "HSE06": -4.73}, "C11_C22_C33_GPa": {"r²SCAN+rVV10": [337, 362, 338], "r²SCAN": [303, 358, 344], "PBEsol": [329, 352, 330], "LDA": [371, 370, 337], "HSE06": [292, 370, 359]}, "C23_C13_C12_GPa": {"r²SCAN+rVV10": [119, 96, 133], "r²SCAN": [118, 85, 117], "PBEsol": [119, 99, 133], "LDA": [125, 117, 156], "HSE06": [121, 79, 112]}, "C44_C55_C66_GPa": {"r²SCAN+rVV10": [82, 83, 116], "r²SCAN": [79, 75, 110], "PBEsol": [76, 78, 111], "LDA": [82, 88, 121], "HSE06": [82, 72, 110]}, "Hill_bulk_and_shear_moduli_GPa": {"r²SCAN+rVV10": [192, 101], "r²SCAN": [182, 97], "PBEsol": [190, 95], "LDA": [207, 102], "HSE06": [180, 98]}, "gap_eV": {"r²SCAN+rVV10": 3.3, "r²SCAN": 3.36, "PBEsol": 2.92, "LDA": 2.87, "HSE06": 4.56}, "lattice_constants_A": {"r²SCAN+rVV10": [5.288, 5.077, 5.101], "r²SCAN": [5.307, 5.089, 5.118], "PBEsol": [5.273, 5.067, 5.089], "LDA": [5.227, 5.032, 5.047], "HSE06": [5.291, 5.073, 5.104]}, "what_explains_them_in_r²SCAN+rVV10": {"volume_per_cation_site_A3": 34.24, "density_g_per_cm3": 6.051, "by_element": {"Nb": {"coordination": 6.5, "bond_A": 2.049, "bader_charge_e": 2.88, "mean_born_charge_e": 6.28, "shift_against_O_pm_per_MV_per_cm": 0.95, "shift_against_O_pm_per_percent_of_strain": -1.39}, "Zr": {"coordination": 6.6, "bond_A": 2.146, "bader_charge_e": 2.69, "mean_born_charge_e": 5.4, "shift_against_O_pm_per_MV_per_cm": 0.97, "shift_against_O_pm_per_percent_of_strain": -1.26}, "Ba": {"coordination": 7.0, "bond_A": 2.496, "bader_charge_e": 1.54, "mean_born_charge_e": 2.92, "shift_against_O_pm_per_MV_per_cm": 1.06, "shift_against_O_pm_per_percent_of_strain": -3.19}, "O": {"coordination": 3.3, "bond_A": 2.138, "bader_charge_e": -1.33, "mean_born_charge_e": -2.69}}, "largest_shear_stress_that_the_held_shape_leaves_GPa": 0.5, "anions'_mean_polar_shift_A": 0.293, "effective_polar_frequency_per_cm": 292, "ions'_part_of_the_permittivity_33": {"linear": 23.6, "between fields of ±1 MV/cm": 23.6}, "with_the_ions_clamped": {"e33_C_per_m2": 0.66, "C33_GPa": 413}, "ions'_part_of_e33_C_per_m2": {"linear": -2.48, "between strains of ±0.5%": -2.48}}}, "tetragonal (P4₂/nmc)": {"mean_static_permittivity": {"r²SCAN+rVV10": 45.7, "r²SCAN": 46.9, "PBEsol": 43.7, "LDA": 40.5, "HSE06": 43.0}, "static_permittivity's_principal_values": {"r²SCAN+rVV10": [20.8, 54.7, 61.6], "r²SCAN": [20.4, 57.2, 63.1], "PBEsol": [22.9, 50.2, 57.9], "LDA": [23.0, 46.9, 51.5], "HSE06": [20.7, 51.1, 57.1]}, "mean_optical_permittivity": {"r²SCAN+rVV10": 5.14, "r²SCAN": 5.1, "PBEsol": 5.62, "LDA": 5.62, "HSE06": 4.75}, "gap_eV": {"r²SCAN+rVV10": 3.69, "r²SCAN": 3.68, "PBEsol": 3.27, "LDA": 3.32, "HSE06": 4.87}, "lattice_constants_A": {"r²SCAN+rVV10": [5.234, 5.116, 5.101], "r²SCAN": [5.267, 5.125, 5.113], "PBEsol": [5.211, 5.106, 5.091], "LDA": [5.06, 5.131, 5.06], "HSE06": [5.246, 5.108, 5.098]}, "share_of_Hf_and_Zr_with_eight_bonds_of_those_that_vacancies_allow": {"r²SCAN+rVV10": 0.79, "r²SCAN": 0.69, "PBEsol": 0.69, "LDA": 1.0, "HSE06": 0.66}, "no_value": {"r²SCAN+rVV10": "It's unstable against some strain, so nothing that rests on its stiffness is given."}, "what_explains_them_in_r²SCAN+rVV10": {"volume_per_cation_site_A3": 34.14, "density_g_per_cm3": 6.068, "by_element": {"Nb": {"coordination": 4.7, "bond_A": 1.941, "bader_charge_e": 2.84, "mean_born_charge_e": 6.16, "shift_against_O_pm_per_MV_per_cm": 2.97}, "Zr": {"coordination": 6.6, "bond_A": 2.152, "bader_charge_e": 2.7, "mean_born_charge_e": 5.46, "shift_against_O_pm_per_MV_per_cm": 2.54}, "Ba": {"coordination": 7.9, "bond_A": 2.524, "bader_charge_e": 1.54, "mean_born_charge_e": 2.86, "shift_against_O_pm_per_MV_per_cm": 4.43}, "O": {"coordination": 3.1, "bond_A": 2.137, "bader_charge_e": -1.33, "mean_born_charge_e": -2.71}}, "largest_shear_stress_that_the_held_shape_leaves_GPa": 0.4, "anions'_mean_tetragonal_shift_along_a_b_c_A": [0.27, 0.1, 0.01], "effective_polar_frequency_per_cm": 216, "ions'_part_of_the_permittivity_33": {"linear": 56.2, "between fields of ±1 MV/cm": 63.7}}}, "monoclinic (P2₁/c)": {"mean_static_permittivity": {"r²SCAN+rVV10": 21.6, "r²SCAN": 22.2, "PBEsol": 22.5, "LDA": 21.0, "HSE06": 21.7}, "static_permittivity's_principal_values": {"r²SCAN+rVV10": [17.1, 23.0, 24.6], "r²SCAN": [17.6, 23.7, 25.2], "PBEsol": [17.8, 23.8, 25.7], "LDA": [16.8, 22.2, 24.0], "HSE06": [17.5, 22.8, 24.6]}, "mean_optical_permittivity": {"r²SCAN+rVV10": 5.01, "r²SCAN": 4.96, "PBEsol": 5.43, "LDA": 5.43, "HSE06": 4.59}, "Hill_bulk_and_shear_moduli_GPa": {"r²SCAN+rVV10": [160, 89]}, "gap_eV": {"r²SCAN+rVV10": 3.26, "r²SCAN": 3.24, "PBEsol": 2.85, "LDA": 2.86, "HSE06": 4.39}, "lattice_constants_A": {"r²SCAN+rVV10": [5.284, 5.139, 5.246], "r²SCAN": [5.327, 5.166, 5.242], "PBEsol": [5.29, 5.139, 5.226], "LDA": [5.232, 5.094, 5.196], "HSE06": [5.331, 5.166, 5.212]}, "what_explains_them_in_r²SCAN+rVV10": {"angles_deg": [90.0, 90.0, 98.7], "volume_per_cation_site_A3": 35.2, "density_g_per_cm3": 5.886, "by_element": {"Nb": {"coordination": 6.6, "bond_A": 2.048, "bader_charge_e": 2.88, "mean_born_charge_e": 6.28, "shift_against_O_pm_per_MV_per_cm": 0.68}, "Zr": {"coordination": 6.7, "bond_A": 2.143, "bader_charge_e": 2.68, "mean_born_charge_e": 5.34, "shift_against_O_pm_per_MV_per_cm": 0.63}, "Ba": {"coordination": 6.7, "bond_A": 2.485, "bader_charge_e": 1.54, "mean_born_charge_e": 2.88, "shift_against_O_pm_per_MV_per_cm": 0.6}, "O": {"coordination": 3.3, "bond_A": 2.137, "bader_charge_e": -1.33, "mean_born_charge_e": -2.66}}, "largest_shear_stress_that_the_held_shape_leaves_GPa": 0.7, "effective_polar_frequency_per_cm": 333, "ions'_part_of_the_permittivity_33": {"linear": 17.9, "between fields of ±1 MV/cm": 17.9}}}}, "changes": {"from": "ZrO2, stress-free", "the polar phase's mean static permittivity": {"r²SCAN+rVV10": 2.3, "r²SCAN": 2.8, "PBEsol": 2.3, "LDA": 1.9, "HSE06": 2.9, "methods_agree_on_the_sign": "yes"}, "the polar phase's e33, in C/m²": {"r²SCAN+rVV10": -0.17, "r²SCAN": -0.25, "PBEsol": -0.13, "LDA": -0.12, "HSE06": -0.28, "methods_agree_on_the_sign": "yes"}, "the polar phase's d33 with its plane clamped, in pm/V": {"r²SCAN+rVV10": -0.99, "r²SCAN": -1.15, "PBEsol": -0.85, "LDA": -0.9, "HSE06": -1.17, "methods_agree_on_the_sign": "yes"}, "the tetragonal phase's mean static permittivity": {"r²SCAN+rVV10": -3.0, "r²SCAN": -9.9, "PBEsol": -7.8, "LDA": 0.3, "HSE06": -9.3, "methods_agree_on_the_sign": "too close to tell"}, "the monoclinic phase's mean static permittivity": {"r²SCAN+rVV10": 1.8, "r²SCAN": 2.1, "PBEsol": 1.9, "LDA": 1.5, "HSE06": 2.5, "methods_agree_on_the_sign": "yes"}}, "r²SCAN+rVV10_structure_of_the_polar_phase": {"cell_A": [[10.575, 0.0, 0.0], [0.0, 10.155, 0.0], [0.0, 0.0, 10.202]], "fractional_positions": {"Nb": "0.9835 0.9924 0.9982; 0.4842 0.4863 0.5016", "Zr": "0.9854 0.9887 0.5007; 0.0182 0.7607 0.7525; 0.0203 0.7557 0.2474; 0.9863 0.4901 0.0022; 0.9868 0.4885 0.4949; 0.0149 0.2606 0.7515; 0.0127 0.2583 0.2509; 0.7627 0.9890 0.7498; 0.7668 0.9929 0.2491; 0.7338 0.7619 0.0039; 0.7356 0.7587 0.4918; 0.7680 0.4932 0.2506; 0.7366 0.2593 0.9968; 0.7368 0.2538 0.4994; 0.4832 0.9952 0.0063; 0.4850 0.9872 0.4995; 0.5118 0.7677 0.7586; 0.5149 0.7555 0.2492; 0.4846 0.4902 0.0008; 0.5123 0.2521 0.7470; 0.5177 0.2590 0.2496; 0.2644 0.9942 0.7501; 0.2658 0.9916 0.2519; 0.2366 0.7583 0.0022; 0.2348 0.7569 0.5016; 0.2647 0.4947 0.7493; 0.2667 0.4891 0.2507; 0.2372 0.2595 0.9957; 0.2329 0.2556 0.5008", "Ba": "0.7541 0.5020 0.7473", "O": "0.8673 0.8632 0.8797; 0.8838 0.8498 0.6244; 0.8672 0.8541 0.3700; 0.8937 0.8643 0.1213; 0.9541 0.6024 0.8358; 0.8226 0.5897 0.5221; 0.9452 0.5817 0.3010; 0.8167 0.5916 0.0660; 0.8835 0.3399 0.8847; 0.8927 0.3438 0.6118; 0.8662 0.3522 0.3702; 0.8836 0.3545 0.1265; 0.9392 0.0830 0.8249; 0.8179 0.0839 0.5680; 0.9341 0.0892 0.3197; 0.8199 0.0858 0.0641; 0.6119 0.9190 0.8771; 0.6313 0.8843 0.6249; 0.6162 0.8935 0.3741; 0.6347 0.8937 0.1279; 0.6770 0.7011 0.8291; 0.5677 0.6410 0.5653; 0.6860 0.6663 0.3071; 0.5639 0.6603 0.0694; 0.5984 0.3711 0.8856; 0.6118 0.3801 0.6042; 0.6133 0.3992 0.3717; 0.6377 0.3950 0.1250; 0.6914 0.1648 0.8096; 0.5718 0.1457 0.5730; 0.6855 0.1601 0.3204; 0.5721 0.1567 0.0765; 0.3660 0.8607 0.8767; 0.3824 0.8547 0.6241; 0.3661 0.8538 0.3747; 0.3833 0.8566 0.1261; 0.4404 0.5893 0.8188; 0.3237 0.5851 0.5629; 0.4386 0.5847 0.3262; 0.3179 0.5904 0.0745; 0.3595 0.3600 0.8726; 0.3828 0.3593 0.6224; 0.3681 0.3559 0.3772; 0.3863 0.3553 0.1249; 0.4280 0.0950 0.8272; 0.3210 0.0926 0.5749; 0.4336 0.0907 0.3211; 0.3147 0.0938 0.0739; 0.1129 0.8991 0.8809; 0.1356 0.8939 0.6258; 0.1178 0.8903 0.3757; 0.1336 0.8976 0.1230; 0.1964 0.6699 0.8165; 0.0718 0.6547 0.5739; 0.1880 0.6577 0.3216; 0.0747 0.6592 0.0723; 0.1198 0.3990 0.8735; 0.1365 0.3907 0.6246; 0.1179 0.3905 0.3729; 0.1360 0.3854 0.1243; 0.1830 0.1611 0.8192; 0.0706 0.1527 0.5700; 0.1822 0.1578 0.3198; 0.0611 0.1484 0.0634"}}, "notes_on_the_results": {"doubts": ["In r²SCAN+rVV10, r²SCAN, PBEsol and HSE06 the tetragonal cell has distorted with the cell's own period, and only 66 to 79% of the Hf and Zr that could have eight bonds keep them. That can halve its permittivity. The other methods are in a less distorted form.", "In r²SCAN+rVV10 the tetragonal cell would deform if it were wholly free, so its permittivity is only that of a held cell. The other methods weren't tested for that."]}, "run_times": ["one phase's search with PET-MAD, and its r²SCAN+rVV10 relaxations in our DFT code, 6 runs (96 atoms): 134 to 826 s each on 8 vCPUs (AMD EPYC, Intel Xeon).", "r²SCAN+rVV10 relaxations and responses to fields and strains, for 3 phases, in our DFT code (96 atoms): 4,716 s on 16 vCPUs (Intel Xeon).", "the phases relaxed again in r²SCAN, in our DFT code, with steps from PET-MAD (96 atoms): 141 s on 8 vCPUs (AMD EPYC).", "r²SCAN relaxations and responses to fields and strains, for 3 phases, in our DFT code (96 atoms): 1,611 s on 16 vCPUs (AMD EPYC).", "the phases relaxed again in PBEsol, in our DFT code, with steps from PET-MAD (96 atoms): 109 s on 8 vCPUs (AMD EPYC).", "PBEsol relaxations and responses to fields and strains, for 3 phases, in our DFT code (96 atoms): 929 s on 16 vCPUs (AMD EPYC).", "the phases relaxed again in LDA, in our DFT code, with steps from PET-MAD (96 atoms): 282 s on 8 vCPUs (Intel Xeon).", "LDA relaxations and responses to fields and strains, for 3 phases, in our DFT code (96 atoms): 1,030 s on 16 vCPUs (Intel Xeon 6975P-C).", "HSE06 relaxations and responses to fields and strains, for 3 phases, in our DFT code (96 atoms): 385 s on one H100."]}